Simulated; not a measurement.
{"formula": "MgAgAu", "space_group": "Imm2", "property": "optical response and colour of a metal", "method": {"name": "r²SCAN", "program": "dft", "known_error": "In our tests on 21 metals, its reflectance near 633 nm missed the measured one by 4 percentage points in the median, but by 19 to 28 in copper, TiN and AuAl₂, and in an earlier test by 38 in VN."}, "notes": ["The spectrum is that of independent particles, without local fields or spin–orbit coupling. The free electrons' damping isn't calculated, but taken as 0.1 eV. The transitions between bands are smeared by 0.1 eV, and their lifetimes, which would smooth peaks and dips, are left out.", "A reflectance is a flat surface's at normal incidence, and the colour is that of its mirror reflection in daylight. They and ε are means over polarisations. The film is free-standing and has that mean ε, and the sunlight is AM1.5G. The sphere is far smaller than the wavelength, and a value for a range is a mean over photon energy.", "r²SCAN puts the filled d bands of Ag and Au too high, so any transitions from them begin too low, in a true metal by some tenths of an eV.", "The lowest plasmon is taken as the first energy at which ε₁ rises through zero with an ε₂ under 2, or under 5 if that zero is sharp."], "values": {"unscreened_plasma_energy_of_free_electrons_eV": 8.26, "least_unscreened_plasma_energy_over_polarisations_eV": 8.02, "polarisation_of_plasmon_and_onset": "none, as they are those of the mean ε", "lowest_plasmon_eV": null, "interband_onset_eV": null, "reflectance_percent": {"450 nm": 57, "550 nm": 88, "633 nm": 90, "650 nm": 90}, "permittivity_at_633_nm": {"ε1": -20, "ε2": 4.9}, "interband_ε2": {"0.5 eV": 18, "0.75 eV": 21, "1 eV": 27, "1.25 eV": 33, "1.5 eV": 12, "2 eV": 3.7, "3 eV": 5.7, "5 eV": 4.0}, "plasmonic_quality_−ε1/ε2_at_633_nm": 4.0, "colour_CIELAB": {"L*": 94, "a*": -5, "b*": 20, "C*": 20}, "sunlight_absorbed_by_an_opaque_piece_percent": 16, "daylight_through_a_10_nm_film_percent": 47, "width_of_hyperbolic_range_eV": 0.0, "absorption_of_a_small_sphere_in_water_um2_per_um3": {"400 to 700 nm": 29, "700 to 1350 nm": 1.5}, "mean_interband_ε2_from_800_to_2500_nm": 24}, "structure": {"cell": {"a": 3.246, "b": 3.608, "c": 8.999}, "sites": [["Mg", "2a", 0, 0, 0], ["Ag", "2a", 0, 0, 0.3311], ["Au", "2a", 0, 0, 0.6564]], "relaxed_in": "r²SCAN", "starting_structure": "a calculated one from the Alexandria database"}, "ground_state": {"method": "r²SCAN", "program": "dft", "energy_above_hull_meV_per_atom": 72, "magnetic_order": "none"}, "notes_on_the_results": {"notes": ["The free electrons' plasma energy is 8.26 eV (8.2 along a, 8.0 along b and 8.5 along c). The mean ε₁ first rises through zero at 7.21 eV, but with an ε₂ of 2.3 that is too damped to count as a plasmon. With such a loss a zero counts only if its width is under a fifth of its energy, and this one's width is 7.06 eV. The mean ε has no plasmon up to 21 eV.", "Up to 8 eV, the mean ε₂ of the transitions between bands has local peaks of 37 at 1.2 eV and 5.9 at 3.1 eV. It is already over 1 at 0.3 eV, the lowest energy that is looked at, so no onset is given.", "At 633 nm, depending on the polarisation, it reflects 91% along a, 88% along b and 92% along c, a contrast of 3 points by the unrounded values.", "Between 0.5 and 5 eV, a small sphere of it in water absorbs with its most prominent peak at 2.64 eV, where its cross-section for each volume is 74 μm² per μm³ and ε is −3.7 + 1.9i for the polarisation that absorbs most. By 5 eV that cross-section has risen further, to 112. The sphere's plasmon needs ε₁ near −3.5 and a small ε₂.", "From 7.12 eV to 7.26 eV, ε₁ is negative for one polarisation and positive for another. But to count as hyperbolic it has to be larger in size than ε₂ in both, and no such range is 0.05 eV wide. Within that stretch it comes nearest at 7.19 eV, where ε is 0.05 + 2.3i along a, −0.05 + 2.2i along b and −0.03 + 2.4i along c.", "The remaining notes are on the crystal's structure and ground state.", "Another structure of this formula, one from Alexandria in space group Cmcm, lies 34 meV per atom below the crystal."]}, "run_times": {"this_property": ["r²SCAN single point with independent-particle optics (3 atoms, 1,125 k-points, 42 bands, k·p interpolation between the k-points): 40 s on 4 vCPUs (Intel Xeon)."]}}